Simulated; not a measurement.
{"molecule": "Cu(dmap)", "what": "How (1-dimethylamino-2-propoxo)copper ionises, takes up an electron and breaks into ions, in the gas", "formula": "C5H12CuNO", "ligands": {"dmap": "1-dimethylamino-2-propoxo"}, "about": "Each species is calculated as one molecule in vacuum, in its lowest form found. Molecules are chosen to fill series, and some have never been made.", "series": ["The ions of CuX, in the gas", "Ions by the loss of X from CuX, in the gas"], "method": {"program": "PySCF 2.15.1, with density fitting. Our own code converges most of its orbitals, by direct minimisation, moves the atoms, and does some of its sums in a faster order.", "structures": "Relaxed in ωB97X-D3(BJ) and def2-TZVP (def2-SVP on C and H past 12 atoms), with core potentials beyond Kr, and with diffuse s and p functions for an anion. Differences of its forces gave the harmonic vibrations. Hirshfeld's charges and spins rest on spherical, spin-restricted Hartree–Fock atoms in their ground configurations, with fractional fillings.", "search": "A neutral's shapes, conformers and spins were searched with the learned potential OrbMol-v2, and then with DFT. Each ion was relaxed in its likely spins, first in def2-SVP, from the neutral's structure, from forms that the potential proposed and, with up to 8 atoms, from stretched and bent ones. dmap⁺ also started with a hydrogen moved on to the radical's N, O or S. An ion is given in the lowest form that any start reached, even if its bonds changed. Other isomers weren't searched for, and may lie lower.", "energies": "Differences of single points on those structures, with all electrons and scalar relativity (X2C), in x2c-TZVPPall with diffuse s, p and d functions (on H, x2c-TZVPall with a diffuse s). Each electronic state is the lowest found in ωB97X-D3(BJ), and the other methods start from it. Open shells are unrestricted, and so is a singlet where that was found to lower it. The main method is ωB97M-V, whose VV10 term is added after convergence, and B2GP-PLYP is a double hybrid. Each species has the spin that is lowest in ωB97M-V, unless all three other functionals put another lower. PBE0, and r²SCAN more so, tend to spread a hole or an extra electron too widely, which makes such ions too stable. An anion counts only if it holds its electron, in ωB97M-V and at its own structure, since the energy of one that doesn't depends on the basis.", "shared_terms": "Every method's value includes the same spin–orbit shift, from two-component X2C with Boettger's screening, in a split-valence basis, with 30% exact and 70% non-collinear Slater exchange, whose spin part is scaled where a transition metal's spin would otherwise change. In tests that scaling itself lowered a state by up to 0.14 eV (2% of an ionisation energy), and which states had it isn't recorded. The shift can also miss much of a degenerate level's lowering, which matters most in small radicals of heavy metals. Adiabatic values and thresholds are for 0 K, with the same unscaled zero-point energies. Vertical ones have none. An affinity is positive where the anion lies below the neutral.", "neutrals_whose_search_was_refined_in_PBE0-D3(BJ)_in_dft": ["Cu(dmap)", "dmap"]}, "checks_against_measurements": ["On 24 measured vertical ionisation energies of transition metals' compounds (d⁰ and d¹⁰ halides and oxides, metallocenes and two carbonyls), ωB97M-V is off by a mean of 0.22 eV (2.3%), which passes the limit of 5% that was set beforehand, as do its trends. It had no case like this one, so this counts as unchecked.", "On 23 measured adiabatic ionisation energies of transition metals' compounds (small oxides, carbonyls, Cp compounds and three monofluorides), ωB97M-V is off by a mean of 0.22 eV (2.9%), which passes the limit of 5% that was set beforehand, as do its trends. It had no case like this one, so this counts as unchecked.", "On 36 measured adiabatic electron affinities of transition metals' compounds (mostly oxides and carbonyls, with only two halides), ωB97M-V is off by a mean of 0.20 eV (9.8%), which passes the limit of 12% that was set beforehand, as do its trends. It had no case like this one, so this counts as unchecked.", "On 14 measured vertical detachment energies (two thirds of them of metal halides' closed-shell anions), ωB97M-V is off by a mean of 0.13 eV (2.7%), but that is too few to judge. It gave no value for 1 more. Its mean signed error is -2.0%, and its largest is 0.22 eV. Its differences between related molecules are 17% off, and 5 of the 5 that are clearly not zero have the right sign. The other methods' mean errors are PBE0-D3(BJ) 11.1% on 14, r²SCAN-D4 15.0% on 14, B2GP-PLYP-D3(BJ) 5.4% on 14, CCSD(T) 1.2% on 14.", "On 16 measured thresholds of dissociative ionisation (of halomethanes, three hydrides and three carbonyls), ωB97M-V is off by a mean of 0.25 eV (2.1%), which passes the limit of 3% that was set beforehand, as do its trends. It had no case like this one, so this counts as unchecked.", "Vertical affinities and the other thresholds have no check of their own."], "check_of_the_search": "120 of these molecules, of up to 25 atoms, were drawn at random and calculated again from other starts, with twice the search. Of 63 main-group ones, 59 kept their ionisation energies and adiabatic affinity within 0.05 eV (about 0.5% of an ionisation energy), and in 1 a value changed by over 0.2 eV or only one search found the ion. Of 57 with a transition metal, 54 kept their ionisation energies and adiabatic affinity within 0.05 eV (about 0.5% of an ionisation energy), and in none a value changed by over 0.2 eV or only one search found the ion.", "check_in_a_second_code": "Psi4 1.11 repeated ωB97M-V's single points for 56 small molecules drawn at random, from its own first guess and with no search for the electronic state. Of 99 adiabatic ionisation energies and affinities, 88 agree within 0.02 eV (about 0.2% of an ionisation energy, or 1% of an affinity), and 9 differ by over 0.1 eV. In 8 of those Psi4's total energies are the higher, as they would be if it stopped in a higher state. The median difference is 0.3 meV. ", "doubts": ["Some of these results are doubtful; see the notes after them."], "ionisation": {"vertical_ionisation_energy": {"eV": {"ωB97M-V": 7.3, "PBE0-D3(BJ)": 7.04, "r²SCAN-D4": 6.87, "B2GP-PLYP-D3(BJ)": 7.98}, "agreement": "They agree on its sign, and span 1.11 eV (15% of ωB97M-V's).", "of_which_eV": {"spin–orbit": 0.0}}, "adiabatic_ionisation_energy": {"eV": {"ωB97M-V": 7.05, "PBE0-D3(BJ)": 6.82, "r²SCAN-D4": 6.65, "B2GP-PLYP-D3(BJ)": 7.62}, "agreement": "They agree on its sign, and span 0.97 eV (14% of ωB97M-V's).", "of_which_eV": {"zero-point": 0.04, "spin–orbit": 0.0}}, "the_ion's_relaxation_from_the_neutral's_structure_in_ωB97M-V_eV": -0.3, "the_orbital_that_is_emptied_in_ωB97M-V": {"percent_on": {"Cu 3d": 40, "O 2p": 40, "N 2p": 7}, "rms_radius_Å": 1.6, "without_that_electron_it_is_a": "doublet"}}, "attachment": {"vertical_electron_affinity": {"eV": {"ωB97M-V": 0.09, "PBE0-D3(BJ)": 0.26, "r²SCAN-D4": 0.42, "B2GP-PLYP-D3(BJ)": 0.13}, "agreement": "They agree on its sign, and span 0.33 eV (367% of ωB97M-V's).", "of_which_eV": {"spin–orbit": 0.0}}, "adiabatic_electron_affinity": {"eV": {"ωB97M-V": 0.37, "PBE0-D3(BJ)": 0.51, "r²SCAN-D4": 0.65, "B2GP-PLYP-D3(BJ)": 0.35}, "agreement": "They agree on its sign, and span 0.30 eV (81% of ωB97M-V's).", "of_which_eV": {"zero-point": 0.06, "spin–orbit": 0.0}}, "anion's_vertical_detachment_energy": {"eV": {"ωB97M-V": 0.64, "PBE0-D3(BJ)": 0.76, "r²SCAN-D4": 0.96, "B2GP-PLYP-D3(BJ)": 0.68}, "agreement": "They agree on its sign, and span 0.32 eV (50% of ωB97M-V's).", "of_which_eV": {"spin–orbit": 0.0}}, "the_ion's_relaxation_from_the_neutral's_structure_in_ωB97M-V_eV": -0.22, "the_extra_electron's_orbital_in_the_relaxed_anion_in_ωB97M-V": {"percent_on": {"Cu 4s": 71, "O 2p": 4, "beyond the free atoms' filled and partly filled shells": 17}, "rms_radius_Å": 2.5, "without_that_electron_it_is_a": "singlet"}}, "breaking": {"a_threshold_is": "The least energy that an electron has to bring, for two parts at rest in their lowest forms. An ion can appear later than that, since no barrier or rate of breaking is calculated, and attachment happens only at the molecule's resonances, which aren't calculated either. A negative threshold means that the step gives out energy. To break a bond into neutrals or an ion pair, an electron usually has to excite the molecule first, which can take several eV more than the energy given. Only the breaks that are listed were calculated, and another, such as one within a ligand or the loss of H2 or HX, may need less.", "breaks": [{"parts": [{"species": "Cu", "name": "copper atom", "spins": {"Cu": "doublet", "Cu⁺": "singlet", "Cu⁻": "singlet"}, "in_ωB97M-V_eV": {"adiabatic ionisation energy": 7.7, "adiabatic electron affinity": 1.09}}, {"species": "dmap", "name": "1-dimethylamino-2-propoxyl radical", "spins": {"dmap": "doublet", "dmap⁺": "singlet", "dmap⁻": "singlet"}, "in_ωB97M-V_eV": {"adiabatic ionisation energy, to dmap⁺ (rearranged)": 4.3, "adiabatic electron affinity": 1.8}, "notes": ["dmap⁺ has 1 stretched or broken C–H bond (2.26 Å) and 1 new N–H contact at a bonding distance (1.04 Å).", "In the search's def2-SVP, the lowest form with the neutral's bonds is a triplet 3.4 eV higher, which may not be a minimum."]}], "thresholds": [{"bond dissociation energy at 0 K": "Cu(dmap) → Cu + dmap", "eV": {"ωB97M-V": 3.12, "PBE0-D3(BJ)": 2.77, "r²SCAN-D4": 2.89, "B2GP-PLYP-D3(BJ)": 3.26}, "agreement": "They agree on its sign, and span 0.49 eV (16% of ωB97M-V's).", "of_which_eV": {"zero-point": -0.09, "spin–orbit": 0.0}}, {"dissociative ionisation": "e⁻ + Cu(dmap) → Cu⁺ + dmap + 2 e⁻", "eV": {"ωB97M-V": 10.82, "PBE0-D3(BJ)": 10.77, "r²SCAN-D4": 11.17, "B2GP-PLYP-D3(BJ)": 11.09}, "agreement": "They agree on its sign, and span 0.40 eV (4% of ωB97M-V's).", "of_which_eV": {"zero-point": -0.09, "spin–orbit": 0.0}, "dissociation_energy_of_Cu(dmap)⁺_into_these_in_ωB97M-V_eV": 3.77}, {"dissociative ionisation": "e⁻ + Cu(dmap) → Cu + dmap⁺ (rearranged) + 2 e⁻", "eV": {"ωB97M-V": 7.42, "PBE0-D3(BJ)": 7.23, "r²SCAN-D4": 7.52, "B2GP-PLYP-D3(BJ)": 7.43}, "agreement": "They agree on its sign, and span 0.29 eV (4% of ωB97M-V's).", "of_which_eV": {"zero-point": 0.03, "spin–orbit": 0.0}, "dissociation_energy_of_Cu(dmap)⁺_into_these_in_ωB97M-V_eV": 0.37}, {"dissociative attachment": "e⁻ + Cu(dmap) → Cu⁻ + dmap", "eV": {"ωB97M-V": 2.03, "PBE0-D3(BJ)": 1.69, "r²SCAN-D4": 1.65, "B2GP-PLYP-D3(BJ)": 2.2}, "agreement": "They agree on its sign, and span 0.55 eV (27% of ωB97M-V's).", "of_which_eV": {"zero-point": -0.09, "spin–orbit": 0.0}, "dissociation_energy_of_Cu(dmap)⁻_into_these_in_ωB97M-V_eV": 2.4}, {"dissociative attachment": "e⁻ + Cu(dmap) → Cu + dmap⁻", "eV": {"ωB97M-V": 1.32, "PBE0-D3(BJ)": 1.15, "r²SCAN-D4": 1.33, "B2GP-PLYP-D3(BJ)": 1.37}, "agreement": "They agree on its sign, and span 0.22 eV (17% of ωB97M-V's).", "of_which_eV": {"zero-point": -0.14, "spin–orbit": 0.0}, "dissociation_energy_of_Cu(dmap)⁻_into_these_in_ωB97M-V_eV": 1.7}, {"ion pair": "e⁻ + Cu(dmap) → Cu⁻ + dmap⁺ (rearranged) + e⁻", "eV": {"ωB97M-V": 6.33, "PBE0-D3(BJ)": 6.14, "r²SCAN-D4": 6.28, "B2GP-PLYP-D3(BJ)": 6.37}, "agreement": "They agree on its sign, and span 0.23 eV (4% of ωB97M-V's).", "of_which_eV": {"zero-point": 0.03, "spin–orbit": 0.0}}]}], "notes": ["In ωB97M-V the lowest dissociative ionisation here is e⁻ + Cu(dmap) → Cu + dmap⁺ (rearranged) + 2 e⁻, at 7.42 eV. It's the lowest in the other methods too.", "Of the thresholds given, the lowest whose ion keeps its own bonds is e⁻ + Cu(dmap) → Cu⁺ + dmap + 2 e⁻, at 10.82 eV.", "In ωB97M-V the lowest dissociative attachment here is e⁻ + Cu(dmap) → Cu + dmap⁻, at 1.32 eV. It's the lowest in the other methods too."]}, "structures": [{"species": "Cu(dmap)", "spin": "singlet", "in_ωB97X-D3(BJ)": {"parts": [{"part": "Cu", "count": 1, "Hirshfeld_charge_e": 0.34}, {"part": "dmap", "count": 1, "distances_Å": {"Cu–O": 1.887, "Cu–N": 2.07}, "Hirshfeld_charge_e": -0.34}], "angles_degrees": {"N–Cu–O": [96]}, "zero_point_energy_eV": 4.703, "atoms_Å": "Cu 0.000 0.000 0.000; O -0.187 -1.110 -1.514; C 0.559 -0.477 -2.502; C -0.019 -0.773 -3.889; C 0.615 1.063 -2.319; N 1.065 1.490 -0.965; C 0.754 2.903 -0.736; C 2.504 1.252 -0.791; H 1.615 -0.841 -2.507; H 0.575 -0.315 -4.699; H -1.055 -0.402 -3.951; H -0.042 -1.862 -4.044; H 1.264 1.533 -3.085; H -0.409 1.451 -2.450; H -0.329 3.065 -0.829; H 1.272 3.554 -1.467; H 1.070 3.194 0.277; H 2.808 1.547 0.224; H 2.725 0.185 -0.929; H 3.095 1.835 -1.524"}}, {"species": "Cu(dmap)⁺", "spin": "doublet", "⟨S²⟩_in_ωB97M-V": 0.76, "spins_relaxed": ["doublet", "quartet"], "starts_relaxed": {"by the learned potential": 18, "by DFT": 3}, "in_ωB97X-D3(BJ)": {"parts": [{"part": "Cu", "count": 1, "Hirshfeld_charge_e": 0.73, "Hirshfeld_spin": 0.44}, {"part": "dmap", "count": 1, "distances_Å": {"Cu–O": 1.79, "Cu–N": 1.97}, "Hirshfeld_charge_e": 0.26, "Hirshfeld_spin": 0.56}], "angles_degrees": {"N–Cu–O": [92]}, "zero_point_energy_eV": 4.745, "atoms_Å": "Cu 0.000 0.000 0.000; O 0.018 -1.680 -0.618; C -0.659 -1.798 -1.864; C -1.261 -3.193 -1.981; C -1.729 -0.705 -1.902; N -1.143 0.615 -1.482; C -2.216 1.565 -1.108; C -0.303 1.198 -2.559; H 0.068 -1.648 -2.684; H -1.986 -3.372 -1.172; H -0.468 -3.950 -1.916; H -1.768 -3.306 -2.952; H -2.516 -0.954 -1.175; H -2.189 -0.605 -2.899; H -1.772 2.521 -0.796; H -2.813 1.150 -0.284; H -2.877 1.745 -1.972; H 0.504 0.505 -2.829; H -0.922 1.393 -3.450; H 0.133 2.145 -2.214"}}, {"species": "Cu(dmap)⁻", "spin": "doublet", "⟨S²⟩_in_ωB97M-V": 0.75, "starts_relaxed": {"by the learned potential": 14, "by DFT": 3}, "in_ωB97X-D3(BJ)": {"parts": [{"part": "Cu", "count": 1, "Hirshfeld_charge_e": -0.31, "Hirshfeld_spin": 0.86}, {"part": "dmap", "count": 1, "distances_Å": {"Cu–O": 1.951, "Cu–N": 2.448}, "Hirshfeld_charge_e": -0.69, "Hirshfeld_spin": 0.14}], "angles_degrees": {"N–Cu–O": [80]}, "zero_point_energy_eV": 4.64, "atoms_Å": "Cu 0.000 0.000 0.000; O 0.116 -0.908 -1.724; C 0.767 -0.271 -2.746; C 0.141 -0.614 -4.110; C 0.767 1.266 -2.581; N 1.234 1.693 -1.267; C 0.936 3.085 -1.003; C 2.633 1.390 -1.034; H 1.844 -0.585 -2.820; H 0.673 -0.133 -4.953; H -0.916 -0.298 -4.124; H 0.166 -1.706 -4.254; H 1.371 1.748 -3.388; H -0.276 1.611 -2.684; H -0.146 3.258 -1.104; H 1.471 3.776 -1.696; H 1.221 3.337 0.031; H 2.908 1.697 -0.013; H 2.800 0.307 -1.116; H 3.303 1.912 -1.757"}}], "notes_on_the_results": {"doubts": ["The double hybrid lies 0.68 eV outside the other functionals' range for the vertical ionisation energy. Either side may be wrong, as where one determinant describes a species badly."]}, "run_times": ["ωB97X-D3(BJ) relaxations of a neutral species, with its vibrations, and its single points in four functionals and with spin–orbit coupling, and its ions at that structure, its Hartree–Fock orbitals and its dipole in small fields, in PySCF, 2 runs (19 to 20 atoms): 1,420 to 1,452 s each on 8 vCPUs (AMD EPYC).", "search over the ions' shapes, conformers and spins, with the learned potential OrbMol-v2, 2 runs (19 to 20 atoms): 42 to 360 s each on 4 vCPUs (AMD EPYC).", "ωB97X-D3(BJ) relaxations of a cation, with its vibrations, and its single points in four functionals and with spin–orbit coupling, in PySCF, 2 runs (19 to 20 atoms): 939 to 1,359 s each on 8 vCPUs (AMD EPYC).", "ωB97X-D3(BJ) relaxations of an anion, with its vibrations, and its single points in four functionals and with spin–orbit coupling, in PySCF, 2 runs (19 to 20 atoms): 737 to 1,763 s each on 8 vCPUs (AMD EPYC, Intel Xeon).", "ωB97X-D3(BJ) relaxations of a neutral species, with its vibrations, and its single points in four functionals and with spin–orbit coupling, and its ions at that structure, its Hartree–Fock orbitals and its dipole in small fields, in PySCF (1 atoms): 34 s on 4 vCPUs (AMD EPYC).", "ωB97X-D3(BJ) relaxations of a cation, with its vibrations, and its single points in four functionals and with spin–orbit coupling, in PySCF (1 atoms): 14 s on 4 vCPUs (AMD EPYC).", "ωB97X-D3(BJ) relaxations of an anion, with its vibrations, and its single points in four functionals and with spin–orbit coupling, in PySCF (1 atoms): 33 s on 4 vCPUs (AMD EPYC)."]}